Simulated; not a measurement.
{"formula": "Ba3Fe2RhO9", "space_group": "P6_3mc", "property": "phonon spectrum", "method": {"name": "harmonic phonons by finite displacements in r²SCAN+U", "program": "The DFT code for the forces and phonopy 4.13 for the interpolation, with our own scripts for the force constants and sums", "known_error": "In our tests of r²SCAN on magnetic insulators, mostly with a U, the highest optical frequency at Γ, without any longitudinal shift, was typically 1% from the measured one and at worst 35% (17 crystals), and the entropy, which lacks the spins' part, up to 22% too low (4)."}, "notes": ["The force constants are from frozen waves at 4 distinct wavevectors, on a superlattice that is at least 11 Å across.", "The sums over the modes are given whether or not the crystal survives to each temperature, and leave out anharmonicity, thermal expansion and the spins' part.", "The forces are those of its calculated ferrimagnetic order at 0 K.", "An instability between the calculated wavevectors could be missed, as could a weak one to a uniform strain.", "The Debye temperature is that of a Debye spectrum with the same mean frequency, and can lie far from the usual one, which rests on the sound waves.", "The dispersion's lines are in the reciprocal axes of the conventional cell, and run from Γ up to the wave that doubles the primitive cell. A point with * is interpolated, which is least sure for the lowest branches, and can make a real mode imaginary. Without the LO–TO splitting, its longitudinal modes may be too low at ζ = 0, and any interpolated point is less sure.", "The remaining notes are on the crystal's structure and ground state.", "r²SCAN+U can choose the wrong magnetic order, or give one to a crystal that really has none."], "caution": "Some of these results are doubtful; see the notes after them.", "structure": {"cell": {"a": 5.74, "c": 14.092}, "sites": [["Ba", "2a", 0, 0, 0], ["Ba", "2b", "1/3", "2/3", 0.1585], ["Ba", "2b", "1/3", "2/3", 0.8415], ["Fe", "2a", 0, 0, 0.2418], ["Fe", "2b", "1/3", "2/3", 0.6036], ["Rh", "2b", "1/3", "2/3", 0.4082], ["O", "6c", 0.1704, 0.8296, 0.3329], ["O", "6c", 0.166, 0.834, 0.6694], ["O", "6c", 0.4842, 0.5158, 0.4958]], "relaxed_in": "r²SCAN+U (U = 2.5 eV on Fe)", "starting_structure": "a guess, made by putting other elements into another crystal's structure, and relaxing or resizing it with learned potentials"}, "values": {"has_imaginary_modes": false, "highest_frequency_cm-1": 726, "optical_frequencies_at_gamma_cm-1": [57, 57, 63, 63, 85, 85, 86, 89, 94, 105, 108, 108, 112, 115, 115, 120, 126, 127, 127, 135, 135, 136, 136, 142, 142, 161, 162, 167, 167, 171, 177, 177, 191, 192, 192, 201, 201, 203, 236, 254, 259, 262, 262, 264, 264, 291, 294, 294, 296, 296, 304, 314, 334, 334, 336, 336, 360, 360, 363, 363, 375, 393, 394, 396, 396, 397, 397, 440, 442, 466, 466, 471, 471, 513, 513, 524, 524, 540, 540, 555, 555, 561, 625, 625, 633, 717, 723], "frequencies_at_zone_boundary_cm-1": {"A": [33, 33, 33, 33, 67, 67, 78, 78, 78, 78, 92, 92, 105, 105, 112, 112, 112, 112, 131, 131, 131, 131, 138, 138, 139, 139, 139, 139, 139, 139, 171, 171, 171, 171, 192, 192, 196, 196, 196, 196, 227, 227, 257, 257, 265, 265, 265, 265, 294, 294, 294, 294, 307, 307, 335, 335, 335, 335, 362, 362, 362, 362, 377, 377, 393, 393, 396, 396, 396, 396, 443, 443, 468, 468, 468, 468, 517, 517, 517, 517, 549, 549, 549, 549, 624, 624, 630, 630, 724, 724], "M": [70, 73, 84, 84, 85, 86, 89, 89, 90, 92, 97, 98, 99, 101, 104, 108, 114, 129, 133, 136, 136, 138, 142, 143, 157, 160, 167, 171, 175, 180, 184, 192, 205, 205, 212, 214, 218, 225, 242, 243, 246, 247, 254, 265, 266, 267, 278, 280, 289, 291, 293, 294, 300, 302, 314, 324, 329, 334, 345, 345, 358, 359, 378, 380, 395, 396, 403, 405, 419, 425, 435, 435, 475, 479, 511, 518, 523, 524, 526, 535, 539, 550, 575, 578, 606, 610, 625, 640, 699, 701], "L": [72, 72, 85, 85, 86, 86, 89, 89, 90, 90, 98, 98, 99, 99, 106, 106, 116, 116, 138, 138, 139, 139, 141, 141, 162, 162, 170, 170, 176, 176, 192, 192, 207, 207, 207, 207, 213, 213, 246, 246, 253, 253, 261, 261, 262, 262, 281, 281, 286, 286, 298, 298, 303, 303, 320, 320, 323, 323, 349, 349, 358, 358, 381, 381, 396, 396, 401, 401, 423, 423, 435, 435, 477, 477, 516, 516, 522, 522, 531, 531, 544, 544, 575, 575, 608, 608, 633, 633, 700, 700]}, "dispersion_cm-1": {"(ζ, 0, 0)": {"ζ = 0": [0, 0, 0, 57, 57, 63, 63, 85, 85, 86, 89, 94, 105, 108, 108, 112, 115, 115, 120, 126, 127, 127, 135, 135, 136, 136, 143, 143, 161, 162, 167, 167, 171, 177, 177, 191, 192, 192, 201, 201, 203, 236, 254, 259, 262, 262, 264, 264, 291, 294, 294, 296, 296, 304, 314, 334, 334, 336, 336, 360, 360, 363, 363, 375, 393, 394, 396, 396, 397, 397, 440, 442, 466, 466, 471, 471, 513, 513, 524, 524, 540, 540, 555, 555, 561, 625, 625, 633, 717, 723], "ζ = 1/4*": [45, 55, 73, 77, 77, 82, 85, 88, 90, 93, 94, 102, 103, 105, 107, 108, 109, 114, 120, 133, 137, 139, 140, 143, 149, 154, 158, 160, 167, 167, 172, 173, 178, 187, 198, 203, 204, 212, 219, 227, 227, 237, 261, 261, 265, 269, 273, 276, 284, 286, 295, 297, 299, 304, 316, 327, 336, 339, 344, 351, 358, 360, 371, 374, 386, 388, 396, 396, 416, 421, 433, 435, 471, 476, 486, 493, 512, 525, 535, 537, 540, 553, 554, 560, 579, 616, 624, 636, 710, 714], "ζ = 1/2": [70, 73, 84, 84, 85, 86, 89, 89, 90, 92, 97, 98, 99, 101, 104, 108, 114, 129, 133, 136, 136, 138, 142, 143, 157, 160, 167, 171, 175, 180, 184, 192, 205, 205, 212, 214, 218, 225, 242, 243, 246, 247, 254, 265, 266, 267, 278, 280, 289, 291, 293, 294, 300, 302, 314, 324, 329, 334, 345, 345, 358, 359, 378, 380, 395, 396, 403, 405, 419, 425, 435, 435, 475, 479, 511, 518, 523, 524, 526, 535, 539, 550, 575, 578, 606, 610, 625, 640, 699, 701]}, "(ζ, ζ, 0)": {"ζ = 0": [0, 0, 0, 57, 57, 63, 63, 85, 85, 86, 89, 94, 105, 108, 108, 112, 115, 115, 120, 126, 127, 127, 135, 135, 136, 136, 143, 143, 161, 162, 167, 167, 171, 177, 177, 191, 192, 192, 201, 201, 203, 236, 254, 259, 262, 262, 264, 264, 291, 294, 294, 296, 296, 304, 314, 334, 334, 336, 336, 360, 360, 363, 363, 375, 393, 394, 396, 396, 397, 397, 440, 442, 466, 466, 471, 471, 513, 513, 524, 524, 540, 540, 555, 555, 561, 625, 625, 633, 717, 723], "ζ = 1/3*": [72, 72, 84, 84, 85, 88, 88, 94, 94, 96, 100, 100, 103, 103, 103, 103, 120, 120, 129, 129, 148, 154, 154, 155, 168, 173, 173, 178, 187, 187, 187, 193, 193, 207, 207, 211, 223, 233, 233, 244, 244, 256, 258, 258, 273, 273, 280, 280, 285, 285, 286, 297, 302, 302, 329, 329, 333, 333, 333, 334, 358, 361, 376, 376, 399, 399, 409, 409, 416, 416, 437, 437, 487, 489, 505, 505, 517, 517, 544, 544, 548, 555, 575, 575, 608, 608, 635, 635, 697, 699], "ζ = 1/2": [70, 73, 84, 84, 85, 86, 89, 89, 90, 92, 97, 98, 99, 101, 104, 108, 114, 129, 133, 136, 136, 138, 142, 143, 157, 160, 167, 171, 175, 180, 184, 192, 205, 205, 212, 214, 218, 225, 242, 243, 246, 247, 254, 265, 266, 267, 278, 280, 289, 291, 293, 294, 300, 302, 314, 324, 329, 334, 345, 345, 358, 359, 378, 380, 395, 396, 403, 405, 419, 425, 435, 435, 475, 479, 511, 518, 523, 524, 526, 535, 539, 550, 575, 578, 606, 610, 625, 640, 699, 701]}, "(0, 0, ζ)": {"ζ = 0": [0, 0, 0, 57, 57, 63, 63, 85, 85, 86, 89, 94, 105, 108, 108, 112, 115, 115, 120, 126, 127, 127, 135, 135, 136, 136, 143, 143, 161, 162, 167, 167, 171, 177, 177, 191, 192, 192, 201, 201, 203, 236, 254, 259, 262, 262, 264, 264, 291, 294, 294, 296, 296, 304, 314, 334, 334, 336, 336, 360, 360, 363, 363, 375, 393, 394, 396, 396, 397, 397, 440, 442, 466, 466, 471, 471, 513, 513, 524, 524, 540, 540, 555, 555, 561, 625, 625, 633, 717, 723], "ζ = 1/4*": [17, 17, 34, 47, 47, 70, 70, 83, 83, 84, 91, 93, 104, 109, 109, 109, 114, 114, 129, 129, 129, 131, 134, 134, 137, 137, 141, 141, 148, 150, 168, 168, 175, 175, 180, 193, 193, 200, 200, 200, 208, 240, 255, 259, 263, 263, 264, 264, 293, 293, 295, 295, 298, 311, 334, 334, 336, 336, 336, 361, 361, 363, 363, 379, 392, 395, 396, 396, 397, 397, 441, 443, 467, 467, 470, 470, 514, 514, 521, 521, 543, 543, 554, 554, 583, 623, 627, 640, 720, 725], "ζ = 1/2": [33, 33, 33, 33, 67, 67, 78, 78, 78, 78, 92, 92, 105, 105, 112, 112, 112, 112, 131, 131, 131, 131, 138, 138, 139, 139, 139, 139, 139, 139, 171, 171, 171, 171, 192, 192, 196, 196, 196, 196, 227, 227, 257, 257, 265, 265, 265, 265, 294, 294, 294, 294, 307, 307, 335, 335, 335, 335, 362, 362, 362, 362, 377, 377, 393, 393, 396, 396, 396, 396, 443, 443, 468, 468, 468, 468, 517, 517, 517, 517, 549, 549, 549, 549, 624, 624, 630, 630, 724, 724]}}, "density_of_states": {"bin_width_cm-1": 40, "percent_of_modes": [0, 4, 16, 9, 9, 7, 8, 8, 7, 7, 5, 2, 4, 6, 2, 4, 0, 2, 0]}, "mean_frequency_cm-1": 292, "mean_frequency_by_element_cm-1": {"Ba": 102, "Fe": 241, "Rh": 264, "O": 371}, "debye_temperature_of_the_mean_frequency_K": 561, "widest_gap_cm-1": 56, "branch_groups": [{"branches": 72, "range_cm-1": [0, 443], "kinetic_energy_percent": {"O": 52, "Ba": 25, "Fe": 16}}, {"branches": 16, "range_cm-1": [466, 640], "kinetic_energy_percent": {"O": 91}}, {"branches": 2, "range_cm-1": [696, 726], "kinetic_energy_percent": {"O": 94}}], "zero_point_energy_meV_per_atom": 54.4, "vibrational_free_energy_meV_per_atom": {"50 K": 54, "100 K": 52, "200 K": 40, "298 K": 20, "600 K": -81, "1000 K": -272}, "vibrational_entropy_J_per_K_mol_atoms": {"50 K": 1.8, "100 K": 6.6, "200 K": 16.1, "298 K": 23.7, "600 K": 39.3, "1000 K": 51.7}, "isochoric_heat_capacity_J_per_K_mol_atoms": {"50 K": 4.1, "100 K": 10.0, "200 K": 17.3, "298 K": 20.6, "600 K": 23.7, "1000 K": 24.5}, "isochoric_specific_heat_at_298_K_J_per_g_K": 0.401, "mean_on_site_force_constant_N_per_m": {"Ba": 95, "Fe": 225, "Rh": 588, "O": 152}, "rms_displacement_along_one_axis_at_298_K_Å": {"Ba": 0.081, "Fe": 0.067, "Rh": 0.059, "O": 0.088}, "rms_displacement_along_one_axis_at_0_K_Å": {"Ba": 0.036, "Fe": 0.039, "Rh": 0.031, "O": 0.06}, "rms_displacement_by_axis_at_298_K_Å": {"Ba": {"c": 0.086, "perpendicular to c": 0.078}, "Fe": {"c": 0.065, "perpendicular to c": 0.068}, "Rh": {"c": 0.057, "perpendicular to c": 0.06}, "O": {"c": 0.089, "perpendicular to c": 0.088}}}, "ground_state": {"method": "r²SCAN+U", "program": "dft", "energy_above_hull_meV_per_atom": 0, "magnetic_order": "ferrimagnetic", "kind_of_order_is_decided_in_this_method": false}, "notes_on_the_results": {"notes": ["No Born charges could be had, so the LO–TO splitting is left out near Γ, and the top of each band of modes may be too low. So may the highest frequency, and any gap between the bands may be too wide or not be real.", "The zone's boundary is listed only where a wave doubles the cell. The softest mode there has 55% of its kinetic energy on Ba, 18% on O, 14% on Fe and 13% on Rh, and moves the atoms mostly perpendicular to c.", "The remaining notes are on the crystal's structure and ground state.", "The magnetic order is undecided, since the lowest states are too close to rank with confidence.", "Against the structure on which the magnetic orders were first compared, the lowest one's relaxation shifts atoms by up to 0.10 Å.", "The crystal has moments on Rh, which has no U, and in our tests on such compounds the gap in r²SCAN+U was typically a third of HSE06's.", "The ground state leaves out spin–orbit coupling, which is strong on Rh, and can change or remove the moments, and with them the order and any gap."]}, "run_times": {"this_property": ["r²SCAN+U single point, 91 runs (spin-polarised): from 80 s (30 atoms, 256 k-points) to 22 min (60 atoms, 128 k-points) on 16 vCPUs, summing to 7.8 h.", "PBEsol+U single point, 4 runs (30 atoms, 32 k-points, spin-polarised): 12 to 41 s each on 4 vCPUs (AMD EPYC), summing to 1.9 min.", "PBEsol+U single point (30 atoms, 324 k-points, spin-polarised): 79 s on 16 vCPUs (Intel Xeon).", "PBEsol+U search for the lowest filling of the orbitals (30 atoms, 9 k-points, spin-polarised, light settings): 20 s on 4 vCPUs (AMD EPYC).", "PBEsol+U relaxation, 2 runs (30 atoms, spin-polarised): 20 s (147 k-points, 2 steps) and 67 s (50 k-points, 11 steps) on 16 vCPUs.", "PBEsol+U single point with band energies, 4 runs (30 atoms, 324 k-points, spin-polarised): from 25 s (bands at 8 k-points) to 3.5 min (bands at 185 k-points) on 16 vCPUs, summing to 5.8 min.", "phonopy, phonon spectrum and thermal properties from given force constants (30 atoms): 2 s on 4 vCPUs (AMD EPYC).", "phonopy, phonon density of states from given force constants (30 atoms): 2 s on 4 vCPUs (AMD EPYC).", "phonopy, phonon dispersion from given force constants (30 atoms): 2 s on 4 vCPUs (AMD EPYC).", "Together these used 127 vCPU-hours."]}}